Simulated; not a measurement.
{"formula": "ZnNi2TeO6", "space_group": "Pnnm", "property": "altermagnetism and spin splitting", "method": {"name": "r²SCAN+U (U = 2.4 eV on Ni)", "program": "dft", "known_error": "Its classing of a given order agreed with a second analysis for all 137 antiferromagnets in our tests, so it is as sure as the calculated order and structure."}, "notes": ["The values leave out spin–orbit coupling.", "The remaining notes are on the crystal's structure and ground state.", "In our tests on oxides of divalent Mn or Ni, the gap in r²SCAN with a U was mostly too narrow, by up to 1.8 eV.", "r²SCAN+U can choose the wrong magnetic order, or give one to a crystal that really has none."], "values": {"is_altermagnet": false, "largest_spin_moment_within_a_sphere_μB": 1.69, "best_other_order_less_best_altermagnet_meV_per_magnetic_atom": -7.0}, "structure": {"cell": {"a": 5.034, "b": 5.146, "c": 8.424}, "sites": [["Zn", "2a", 0, 0, 0], ["Ni", "4f", 0, 0.5, 0.3], ["Te", "2b", 0, 0, 0.5], ["O", "4g", 0.3094, 0.1757, 0], ["O", "8h", 0.2222, 0.1661, 0.3421]], "relaxed_in": "r²SCAN+U (U = 2.4 eV on Ni)", "starting_structure": "a calculated one from the Alexandria database"}, "ground_state": {"method": "r²SCAN+U", "program": "dft", "energy_above_hull_meV_per_atom": 58, "magnetic_order": "antiferromagnetic"}, "notes_on_the_results": {"notes": ["In the calculated order, spins are opposed in all of the Ni–Ni pairs at 3.37 Å and in all at 3.70 Å. The real crystal's pattern can be another.", "It isn't an altermagnet, since an inversion takes one spin's atoms to the other's, which makes the two spins' bands the same at every k-point. Of the orders that were searched, the best altermagnet lies 7 meV per Ni higher. That compares the best order of each sort on the structure and k-points of the search's rougher runs, and so leaves out what each gains by relaxing."]}}